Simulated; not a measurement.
{"formula": "C4H10Cl3N2O2U", "space_group": "P-1", "property": "altermagnetism and spin splitting", "method": {"name": "r²SCAN+rVV10", "program": "dft", "known_error": "Its classing of a given order agreed with a second analysis for all 137 antiferromagnets in our tests, so it is as sure as the calculated order and structure."}, "notes": ["In the calculated order, spins are opposed in all of the U–U pairs at 4.61 Å and in none at 4.63 Å. The real crystal's pattern can be another.", "The values leave out spin–orbit coupling.", "The remaining notes are on the crystal's structure and ground state.", "A partly filled 5f shell has several states in r²SCAN, and a calculation can end in one that is up to 0.1 eV per atom above the lowest, with another gap and another ranking of the magnetic orders.", "The moments on uranium are the spins alone, without the orbital moment, which opposes the spin and is usually as large or larger. The real moments on uranium, and their order, may be quite different, or they may vanish.", "r²SCAN puts the filled 5f levels of uranium too high and the empty ones too low, so the real gap may be much wider than r²SCAN's.", "With spin–orbit coupling a gap in r²SCAN+rVV10 is usually too narrow, so it needn't be nearer the real one than the gap without.", "r²SCAN+rVV10 can choose the wrong magnetic order, or give one to a crystal that really has none."], "caution": "The crystal's structure or ground state is in some doubt; see the notes after the results.", "values": {"is_altermagnet": false, "largest_spin_moment_within_a_sphere_μB": 2.5}, "structure": {"cell": {"a": 6.954, "b": 8.619, "c": 10.305, "alpha": 110.54, "beta": 104.11, "gamma": 92.89}, "sites": [["N", "2i", 0.1465, 0.3073, 0.4594], ["N", "2i", 0.3558, 0.0459, 0.2051], ["H", "2i", 0.0949, 0.3416, 0.2955], ["H", "2i", 0.1307, 0.4896, 0.2431], ["H", "2i", 0.0911, 0.1048, 0.6502], ["H", "2i", 0.2505, 0.0017, 0.5446], ["H", "2i", 0.2654, 0.6776, 0.6721], ["H", "2i", 0.3899, 0.6378, 0.535], ["H", "2i", 0.3514, 0.1828, 0.7041], ["H", "2i", 0.4392, 0.1367, 0.9667], ["H", "2i", 0.4774, 0.3279, 0.0104], ["H", "2i", 0.4792, 0.5725, 0.6828], ["U", "2i", 0.1221, 0.7739, 0.043], ["C", "2i", 0.1802, 0.2262, 0.5281], ["C", "2i", 0.2203, 0.1225, 0.6119], ["C", "2i", 0.4112, 0.6696, 0.6503], ["C", "2i", 0.4604, 0.172, 0.2697], ["O", "2i", 0.0794, 0.3698, 0.2091], ["O", "2i", 0.4526, 0.7682, -0.0072], ["Cl", "2i", 0.1406, 0.9885, 0.8768], ["Cl", "2i", 0.213, 0.4359, 0.9491], ["Cl", "2i", 0.2627, 0.7435, 0.3091]], "relaxed_in": "r²SCAN+rVV10", "starting_structure": "a calculated one from the Open Quantum Materials Database"}, "ground_state": {"method": "r²SCAN+rVV10", "program": "dft", "energy_above_hull_meV_per_atom": 238, "magnetic_order": "antiferromagnetic"}, "notes_on_the_results": {"notes": ["It isn't an altermagnet, since a translation takes one spin's atoms to the other's, which makes the two spins' bands the same at every k-point. None of the orders that were searched is one.", "The remaining notes are on the crystal's structure and ground state.", "The ground state's band edges weren't searched for again with spin–orbit coupling, so its gap with that may be too wide."]}}